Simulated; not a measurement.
{"formula": "V12GaSn3", "space_group": "Pmmm", "property": "altermagnetism and spin splitting", "method": {"name": "r²SCAN", "program": "The DFT code and BoltzTraP2 26.3.1", "known_error": "Its classing of a given order agreed with a second analysis for all 137 antiferromagnets in our tests, and r²SCAN overstated the largest splitting by 40% in the one metal that we set against photoemission (Yang et al., arXiv:2405.12575)."}, "notes": ["In the calculated order, spins are opposed in all of the V1–V1 pairs at 2.39 Å and in all of the V3–V3 pairs at 2.41 Å. An element's sites are numbered as they come in the structure. The real crystal's pattern can be another.", "The remaining notes are on the crystal's structure and ground state.", "r²SCAN can give a metal moments that are too large, or that the real one lacks, and can choose the wrong order."], "caution": "Some of these results are doubtful; see the notes after them.", "structure": {"cell": {"a": 4.96, "b": 4.957, "c": 9.965}, "sites": [["V", "2i", 0.2591, 0, 0], ["V", "2j", 0.2482, 0, 0.5], ["V", "2r", 0, 0.5, 0.1207], ["V", "2r", 0, 0.5, 0.3739], ["V", "4v", 0.5, 0.2537, 0.242], ["Ga", "1f", 0.5, 0.5, 0], ["Sn", "1h", 0.5, 0.5, 0.5], ["Sn", "2q", 0, 0, 0.2489]], "relaxed_in": "r²SCAN", "starting_structure": "a calculated one from the Alexandria database"}, "values": {"is_altermagnet": true, "largest_spin_moment_within_a_sphere_μB": 1.42, "wave_type": "d", "mean_splitting_in_the_top_1_eV_of_filled_states_eV": 0.028, "mean_splitting_in_the_bottom_1_eV_of_empty_states_eV": 0.031, "largest_splitting_in_those_filled_states_eV": 0.208, "largest_spin_polarisation_of_a_current_percent": 16, "is_clearly_below_other_sorts_of_order": false}, "ground_state": {"method": "r²SCAN", "program": "dft", "energy_above_hull_meV_per_atom": 20, "magnetic_order": "antiferromagnetic"}, "notes_on_the_results": {"notes": ["Those differ slightly, which adds to the error of any difference between the runs, and can by itself fail a check.", "It is an altermagnet, of d-wave type. No translation or inversion takes one spin's atoms to the other's, but a twofold rotation does. So the two spins' bands are split, with a sign that changes across two surfaces through Γ. Of the orders that were searched, the best that isn't an altermagnet lies within 4 meV per V of it, which is too close to rank. The two oppose about the same shares of the near pairs of spins, so a list of orders by those shares may show them as one. An order that alternates from cell to cell is no altermagnet. For each of the 7 distinct ways to double the cell, the one that is most like this order was also run, with no atom moved from this order's own relaxed structure. The one that alternates across the (001) planes couldn't be compared, since a run failed or didn't keep the moments. So the altermagnet isn't ranked against other sorts of order.", "The splittings leave out spin–orbit coupling, and are between each band and the same band of the other spin at its k-point. A mean splitting is over a mesh of 1,009 k-points that is skewed to keep off the planes where symmetry allows no splitting. The largest splitting found in the top 1 eV of the filled states is 0.21 eV, between −0.06 and +0.15 eV from the Fermi level, at a point near k = (0.22, 0.4, 0). Bands are paired in order of energy, which understates a splitting where they cross. By BoltzTraP2, at 300 K and with one relaxation time for both spins, a current is polarised by up to 16%, one way along [2 3 1] and the other way along [2 −3 1]. Here k is in the reciprocal axes of the conventional cell.", "The remaining notes are on the crystal's structure and ground state.", "In its magnetic order, a distortion shifts atoms by up to 0.06 Å, which is averaged out in the structure that is given."]}, "run_times": {"this_property": ["r²SCAN single point with band energies, 2 runs (16 atoms, 360 k-points, bands at 252 k-points, spin-polarised): 2.6 to 3.0 min each on 16 vCPUs (AMD EPYC).", "BoltzTraP2, band interpolation and Boltzmann transport for one spin (16 atoms, 12 bands, 451 irreducible k-points): 4 s on 16 vCPUs (AMD EPYC).", "r²SCAN single point, 7 runs (spin-polarised): from 60 s (16 atoms, 192 k-points) to 5.6 min (32 atoms, 96 k-points) on 16 vCPUs (AMD EPYC), summing to 22 min.", "r²SCAN single point, with its SCF unconverged (32 atoms, 96 k-points, spin-polarised): 32 min on 16 vCPUs (AMD EPYC).", "r²SCAN single point (32 atoms, 96 k-points, spin-polarised): 47 min on 32 vCPUs (Intel Xeon).", "Together these used 41 vCPU-hours."]}}